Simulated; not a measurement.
{"formula": "FeCrO3", "space_group": "R-3", "property": "refractive index and optical absorption", "method": {"name": "r²SCAN+U by independent particles, moved to HSE06's gap, without excitons, local fields, phonons or spin–orbit coupling", "program": "dft", "known_error": "We have no test on magnets, and in our tests on 54 other crystals with direct gaps over 1.2 eV, it missed the refractive index measured below the gap by 3% on average."}, "notes": ["In a magnet one shift for all transitions is crude, and those within an ion's own shell, which colour many such crystals, are missing.", "The onsets share the error of HSE06's gap. In our tests on 44 magnetic insulators of 3d metals, HSE06 missed the measured gap, mostly an edge of absorption, by 0.7 eV on average, and was usually too wide.", "Coordinates of k are in the reciprocal axes of the conventional cell.", "The remaining notes are on the crystal's structure and ground state.", "In our tests on oxides, the gap in r²SCAN with a U missed measured ones by 0.5 eV on average, and was about as often too wide as too narrow.", "r²SCAN+U can choose the wrong magnetic order, or give one to a crystal that really has none."], "values": {"refractive_index_at_long_wavelengths": 2.36, "electronic_permittivity": 5.58, "refractive_index_at_589_nm": 2.52, "refractive_index_at_589_nm_by_polarisation": {"across c": 2.54, "along c": 2.47}, "birefringence_at_long_wavelengths": 0.052, "birefringence_at_589_nm": 0.07, "abbe_number": 8.8, "onset_of_direct_absorption_at_1_per_μm_eV": 2.84, "onset_above_band_gap_eV": 0.09, "onset_of_direct_absorption_at_10_per_μm_eV": 3.05, "direct_absorption_at_589_nm_per_μm": 0, "efficiency_of_an_ideal_solar_cell_0.5_μm_thick_by_direct_absorption_percent": 6.3}, "structure": {"cell": {"a": 5.028, "c": 13.619}, "sites": [["Fe", "6c", 0, 0, 0.1409], ["Cr", "6c", 0, 0, 0.3459], ["O", "18f", 0.0064, 0.3077, 0.2519]], "relaxed_in": "r²SCAN+U (U = 2.5 eV on Fe and 1 eV on Cr)", "starting_structure": "a calculated one from the Materials Project"}, "ground_state": {"method": "r²SCAN+U", "program": "dft", "energy_above_hull_meV_per_atom": 5, "magnetic_order": "ferrimagnetic"}, "notes_on_the_results": {"notes": ["Every transition is moved up by 1.06 eV, which makes the least direct gap 2.82 eV, as in HSE06. The band gap in HSE06 is 2.75 eV, and without phonons nothing is absorbed between the two.", "The transition across r²SCAN+U's least direct gap, at a point near k = (0.07, 0.4, 1.31), is weak: its Kane energy 2|p|²/m is 0.04 eV, as a mean over polarisations (0.06 across c and 0.00 along c). No transition at that point up to 3.0 eV higher has a mean Kane energy of 1 eV.", "The polarisations' onsets lie close together: their spread, from where one reaches 1 per μm to where all do, is 0.04 eV.", "Up to 10 eV, the mean ε₂, smoothed, has peaks of 3.5 at 3.4 eV, 4.8 at 4.5 eV and 6.3 at 7.9 eV.", "Sunlight (AM1.5G) offers 3.5 mA/cm² above the band gap of 2.75 eV, of which a film 500 nm thick on a mirror, with no reflection at its front, absorbs 2.8. With only the radiative loss of a perfect absorber with that gap, a film's efficiency would be 6.3%."]}, "run_times": {"this_property": ["HSE06 single point with band energies (10 atoms, 4×4×4 k-mesh, bands at 4 k-points, spin-polarised): 36 s on 16 vCPUs (AMD EPYC).", "r²SCAN+U single point with independent-particle optics, 2 runs (10 atoms, 432 k-points, spin-polarised): 15 s (1 k-point for the optics, 34 empty bands) and 68 s (45 empty bands) on 16 vCPUs (AMD EPYC).", "Together these used 32 vCPU-minutes."]}}